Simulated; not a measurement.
{"formula": "TiSn7O16", "space_group": "Immm", "property": "surface energy and band edges", "of": {"face": "(1 1 0)", "terminations": ["4 O, with TiSn3 at 0.91 Å beneath it as cut", "4 O, with 4 Sn at 0.93 Å beneath it as cut"]}, "method": {"name": "r²SCAN on a slab, with HSE06 for the band edges that are marked so", "program": "dft", "known_error": "In our tests on ten faces, ionisation energies were on average 0.4 eV off in HSE06 and 0.8 in r²SCAN, and up to 1.1 and 1.7 too low (MgO), and seven faces' affinities 0.3 and 0.4 eV off on average, and up to 0.9 and 1.2; the surface energy is untested."}, "notes": ["The cut breaks 11.6 Sn–O (2.04 to 2.08 Å) and 1.7 Ti–O (2.00 Å) bonds per nm², for the two new faces together.", "The slab's two sides differ, so its energy and stress are their means, and any pair of numbers is in the order of the terminations.", "The slab is bare and stoichiometric. A learned potential (PET-OMat) chose its cut and starting positions, from which r²SCAN relaxed it, with its middle held. A reconstruction may have been missed.", "The values leave out spin–orbit coupling.", "The remaining notes are on the crystal's structure and ground state.", "The gap in r²SCAN is typically 20 to 30% too narrow, by our tests."], "structure": {"cell": {"a": 6.7, "b": 6.708, "c": 12.692}, "sites": [["Ti", "2a", 0, 0, 0], ["Sn", "2c", 0.5, 0.5, 0], ["Sn", "4i", 0, 0, 0.2474], ["Sn", "4j", 0.5, 0, 0.1236], ["Sn", "4j", 0.5, 0, 0.3757], ["O", "4e", 0.2988, 0, 0], ["O", "4f", 0.1955, 0.5, 0], ["O", "8l", 0, 0.1904, 0.1189], ["O", "8l", 0, 0.1944, 0.374], ["O", "8m", 0.3058, 0, 0.2499]], "relaxed_in": "r²SCAN", "starting_structure": "an ordered model of a disordered alloy, made by putting other elements into a structure from the Materials Project or the Crystallography Open Database and relaxing it with the learned potential PET-OMat", "slab": {"atoms": 120, "thickness_A": 23.7, "surface_cell": {"a": 7.92, "b": 7.92, "gamma": 106.5}}}, "values": {"mean_surface_energy_J_per_m2": 1.37, "ionisation_energy_eV": [8.17, 8.36], "electron_affinity_eV": [5.84, 6.04], "ionisation_energy_hse06_eV": [9.05, 9.26], "electron_affinity_hse06_eV": [5.66, 5.87], "mean_tensile_surface_stress_averaged_over_directions_N_per_m": 1.6, "outer_atoms_move_out_from_slab_middle_A": [{"O": {"least": 0.02, "greatest": 0.17}}, {"O": 0.14}]}, "ground_state": {"method": "r²SCAN", "program": "dft", "energy_above_hull_meV_per_atom": 15, "magnetic_order": "none"}, "run_times": {"this_property": ["The learned potential PET-OMat, first guess at the structure, which DFT may not use (24 atoms): 8 s on 4 vCPUs (Intel Xeon).", "The learned potential PET-OMat, screening and relaxations of candidate slabs, 4 runs: from 81 s (at most 128 atoms, 1 face) to 4.8 min (at most 128 atoms, 12 faces) on 16 vCPUs (Intel Xeon), summing to 9.9 min.", "r²SCAN relaxation in a fixed cell, 6 runs (cell with vacuum): from 53 s (96 atoms, 6 k-points, 8 steps) to 1.9 min (144 atoms, 6 k-points, 7 steps) on 16 vCPUs, summing to 8.1 min.", "r²SCAN single point, 8 runs (cell with vacuum): from 14 s (72 atoms, 4 k-points) to 65 s (120 atoms, 9 k-points) on 16 vCPUs (AMD EPYC), summing to 5.5 min.", "r²SCAN single point, 5 runs: from 13 s (24 atoms, 54 k-points) to 52 s (96 atoms, 2 k-points, cell with vacuum) on 4 vCPUs (AMD EPYC), summing to 2.4 min.", "r²SCAN single point with band energies, 3 runs (cell with vacuum): from 1.9 min to 2.6 min (both of those: 144 atoms, 6 k-points, bands at 14 k-points) on 16 vCPUs, summing to 6.6 min.", "r²SCAN single point with band energies, 2 runs (24 atoms, bands at 1 k-point): 8 s (3×3×3 k-mesh) and 12 s (32 k-points) on 4 vCPUs (AMD EPYC).", "HSE06 single point (24 atoms, 32 k-points): 19 s on 16 vCPUs (AMD EPYC).", "HSE06 single point, 3 runs (cell with vacuum): from 14 min (72 atoms, 4 k-points) to 27 min (96 atoms, 2 k-points) on 16 vCPUs (AMD EPYC), summing to 58 min.", "Together these used 24 vCPU-hours.", "These runs were for 3 cuts of its faces together."]}}